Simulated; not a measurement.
{"molecule": "Sr(O2CH)2", "what": "The cross section and rate for the ionisation of bis(formato)strontium by electrons, with its polarisability, in the gas", "formula": "C2H2O4Sr", "ligands": {"O2CH": "formato"}, "about": "Each species is calculated as one molecule in vacuum, in its lowest form found. Molecules are chosen to fill series, and some have never been made.", "series": ["The ions of M(O2CH)2, in the gas", "The ions of SrX2, in the gas"], "method": {"structure": "The lowest form found of the neutral, a singlet, from starts that the learned potential OrbMol-v2 proposed. It was relaxed in ωB97X-D3(BJ), in PySCF.", "cross_section": "The binary-encounter-Bethe (BEB) model of Kim and Rudd (Phys. Rev. A 50, 3954), a formula with no fitted constant, on the binding and kinetic energies of Hartree–Fock orbitals from PySCF 2.15.1. Those are in def2-TZVP. The level with the largest share (94%) of the orbital that ωB97X-D3(BJ)'s ion lacks is moved to ωB97M-V's vertical ionisation energy, as is any that lies above that, and the others keep Hartree–Fock's energies, which are often too deep. The rates depend strongly on those levels, so they're rougher than the peak. It's the total over all the ions that a collision gives, but leaves out excitation followed by autoionisation. Orbitals of like energies are listed together. Atoms beyond Ne have that basis uncontracted, and SBKJC core potentials, after Huo and Kim (Chem. Phys. Lett. 319, 576). Ionisation from those cores is left out.", "on_G₀W₀'s_levels": "The same sum, on ωB97X-D3(BJ)'s orbitals in that basis, with their binding energies from PySCF's G₀W₀ (density-fitted, by analytic continuation), and with no level moved. Each estimates a band of the photoelectron spectrum, without spin–orbit coupling, though beyond about 20 eV a real band often breaks up into satellites. Levels that DFT puts deeper than 40 eV only keep DFT's energies, and are marked so. A level's make-up is Löwdin's, in the free atoms' orbitals.", "dipole_and_polarisability": "ωB97M-V without its VV10 term, in PySCF, with all electrons in x2c-TZVPPall and diffuse functions. The polarisability is the electronic part alone, from the dipole in small static fields."}, "checks_against_measurements": ["On 13 measured peak cross sections of main-group molecules (etchants, CO2 and halides of Si, Ga, Ge and Sn), BEB on Hartree–Fock's levels is off by a mean of 1.54 Å² (20.6%), and it misses the limits that were set beforehand (20% in values, 50% in their differences, and 85% of those with the right sign). Its mean signed error is -9.8%, and its largest is 3.71 Å². Its differences between related molecules are 38% off, and 10 of the 11 that are clearly not zero have the right sign. On those 13, BEB on G₀W₀'s levels is off by 22.7%, and misses the limits too. On 7 more (alcohols, oxides of nitrogen and C2H2), which are too few to judge, the two are off by 12.5% and 20.6%, or 16.1% and 19.5% with a rough value for SiMe4.", "The rates, and the cross sections away from the peak, aren't checked.", "On 240 measured photoelectron bands up to 20 eV, of 50 small closed-shell molecules with no metal (matched in order), G₀W₀ is off by a mean of 0.24 eV (1.6%) and at most 1.0 eV, which passes the limit of 3% that was set beforehand. On 58 measured first bands of closed shells, many with heavy atoms, G₀W₀ is off by a mean of 0.15 eV (1.3%) and at most 0.5 eV, which passes the limit of 3% that was set beforehand. Radicals' aren't checked.", "On 16 measured polarisabilities (of hydrides, halides, three metallocenes and OsO4), ωB97M-V is off by a mean of 0.31 Å³ (3.6%), which passes the limit of 6% that was set beforehand, as do its trends. It had no case like this one, so this counts as unchecked."], "vertical_ionisation_energy_eV": {"ωB97M-V": 10.6, "PBE0-D3(BJ)": 9.92, "r²SCAN-D4": 9.37, "B2GP-PLYP-D3(BJ)": 10.22, "CCSD(T)": 10.65}, "Hartree–Fock_orbitals_[binding_eV,kinetic_eV,electrons]": [[12.1, 59.8, 4], [12.3, 56.7, 2, "moved to the ionisation energy"], [12.7, 65.2, 4], [12.8, 53.6, 2], [16.2, 45.7, 4], [17.6, 61.4, 4], [18.6, 54.2, 4], [22.0, 49.6, 4], [35.6, 76.8, 4], [38.6, 68.2, 4], [309.3, 436.2, 4], [558.9, 794.4, 8]], "BEB_cross_section_Å²": {"12 eV": 0.112, "15 eV": 1.02, "20 eV": 3.0, "30 eV": 6.58, "50 eV": 10.0, "70 eV": 11.2, "100 eV": 11.4, "200 eV": 9.74, "500 eV": 6.05, "1000 eV": 3.75}, "its_peak": {"eV": 91, "Å²": 11.5}, "BEB_rate_coefficient_for_Maxwellian_electrons_m³_per_s": {"kT = 2 eV": {"value": 1.4e-16, "with_the_methods'_highest_and_lowest_ionisation_energies": [1.4e-16, 2.1e-16]}, "kT = 3 eV": {"value": 1.4e-15, "with_the_methods'_highest_and_lowest_ionisation_energies": [1.4e-15, 1.7e-15]}, "kT = 5 eV": {"value": 1.1e-14, "with_the_methods'_highest_and_lowest_ionisation_energies": [1.1e-14, 1.2e-14]}, "kT = 10 eV": {"value": 6.5e-14, "with_the_methods'_highest_and_lowest_ionisation_energies": [6.5e-14, 6.9e-14]}}, "on_G₀W₀'s_levels": {"G₀W₀_levels_[binding_eV,kinetic_eV,electrons,make-up]": [[11.2, 61.3, 6, "93% O 2p"], [11.2, 66.0, 4, "98% O 2p"], [11.7, 54.6, 2, "72% O 2p"], [15.0, 46.0, 4, "61% O 2p, 37% C 2p"], [15.8, 62.3, 4, "76% O 2p"], [16.6, 57.3, 4, "57% O 2p"], [19.8, 48.2, 4, "24% C 2p, 22% O 2p"], [30.1, 78.2, 4, "68% O 2s, 28% C 2p"], [33.0, 68.6, 4, "56% O 2s, 26% C 2s"], [282.8, 435.5, 4, "99% C 1s", "DFT's"], [522.4, 793.8, 8, "100% O 1s", "DFT's"]], "BEB_cross_section_Å²": {"12 eV": 0.287, "15 eV": 1.5, "20 eV": 4.04, "30 eV": 8.05, "50 eV": 11.8, "70 eV": 13.0, "100 eV": 13.1, "200 eV": 11.0, "500 eV": 6.79, "1000 eV": 4.19}, "its_peak": {"eV": 87, "Å²": 13.2}, "BEB_rate_coefficient_for_Maxwellian_electrons_m³_per_s": {"kT = 2 eV": 2.2e-16, "kT = 3 eV": 2e-15, "kT = 5 eV": 1.4e-14, "kT = 10 eV": 8.1e-14}, "agreement": "Its first level, at 11.08 eV, is 5% above ωB97M-V's vertical ionisation energy. Its peak is 15% above that on Hartree–Fock's levels, and its rate at kT = 3 eV is 45% above theirs."}, "in_ωB97M-V": {"dipole_moment_D": 0.05, "mean_polarisability_Å³": 8.86}, "atoms_in_ωB97X-D3(BJ)_Å": "Sr 0.000 0.000 0.000; O 1.484 -1.288 -1.465; C 1.484 -0.356 -2.317; O 0.852 0.728 -2.182; H 2.074 -0.499 -3.239; O -0.286 0.729 2.324; C -1.484 0.332 2.321; O -2.049 -0.207 1.330; H -2.074 0.463 3.244", "run_times": ["ωB97X-D3(BJ) relaxations of a neutral species, with its vibrations, and its single points in four functionals and with spin–orbit coupling, and its ions at that structure, its Hartree–Fock orbitals and its dipole in small fields, in PySCF (9 atoms): 504 s on 8 vCPUs (AMD EPYC).", "ωB97X-D3(BJ) single points of a neutral and its cation, with the neutral's Hartree–Fock orbitals and G0W0 levels, in PySCF (9 atoms): 53 s on 4 vCPUs (AMD EPYC)."]}